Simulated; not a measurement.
{"formula": "ScTi2Sn", "space_group": "Cmcm", "property": "surface energy and work function", "of": {"face": "(0 0 1)", "termination": "ScTi2Sn, with ScTi2Sn at 2.04 Å beneath it as cut"}, "method": {"name": "r²SCAN on a slab", "program": "dft", "known_error": "In our r²SCAN tests, work functions were 0.2 eV too low on average and up to 0.7 (37 faces of 16 crystals), and five elements' mean surface energies within 21% of measurement; compounds' are untested."}, "notes": ["The surface stress is rough: in our test on one face of a metal, it went from 0.8 to 1.9 N/m with the mesh and the thickness.", "The cut breaks 14.9 Ti–Ti (2.81 to 2.89 Å), 9.9 Sc–Sn (2.94 Å), 5.0 Sc–Ti (3.39 Å) and 5.0 Ti–Sn (2.98 Å) bonds per nm², for the two new faces together.", "The slab is bare and stoichiometric. A learned potential (PET-OMat) chose its cut and starting positions, from which r²SCAN relaxed it. A reconstruction may have been missed, and no other thickness was tried.", "The values leave out spin–orbit coupling."], "structure": {"cell": {"a": 4.087, "b": 19.675, "c": 4.085}, "sites": [["Sc", "4c", 0, 0.188, 0.25], ["Ti", "4c", 0, 0.5492, 0.25], ["Ti", "4c", 0, 0.9494, 0.25], ["Sn", "4c", 0, 0.3409, 0.25]], "relaxed_in": "r²SCAN", "starting_structure": "a calculated one from the Alexandria database", "slab": {"atoms": 24, "thickness_A": 12.3, "surface_cell": {"a": 4.09, "b": 10.05, "gamma": 78.3}}}, "values": {"surface_energy_J_per_m2": 1.82, "work_function_eV": 3.78, "tensile_surface_stress_averaged_over_directions_N_per_m": 1.2, "outer_atoms_move_out_from_slab_middle_A": {"Sc": -0.09, "Ti": -0.2, "Sn": 0.12}}, "ground_state": {"method": "r²SCAN", "program": "dft", "energy_above_hull_meV_per_atom": 0, "magnetic_order": "none"}, "run_times": {"this_property": ["The learned potential PET-OMat, first guess at the structure, which DFT may not use (8 atoms): 13 s on 4 vCPUs (Intel Xeon).", "The learned potential PET-OMat, screening and relaxations of candidate slabs, 3 runs (at most 112 atoms): from 31 s (1 face) to 1.9 min (14 faces) on 16 vCPUs (AMD EPYC), summing to 3.1 min.", "r²SCAN relaxation in a fixed cell, 3 runs (cell with vacuum): from 70 s (16 atoms, 81 k-points, 5 steps) to 5.5 min (24 atoms, 36 k-points, 7 steps) on 4 vCPUs (Intel Xeon), summing to 9.1 min.", "r²SCAN relaxation in a fixed cell (24 atoms, 36 k-points, cell with vacuum, 5 steps): 1.7 min on 16 vCPUs (Intel Xeon).", "r²SCAN single point, 5 runs: from 44 s (8 atoms, 1,372 k-points) to 4.3 min (24 atoms, 84 k-points, cell with vacuum) on 4 vCPUs, summing to 10 min.", "r²SCAN single point, 2 runs: 12 s (8 atoms, 1,428 k-points) and 97 s (24 atoms, 84 k-points, cell with vacuum) on 16 vCPUs.", "Together these used 3.1 vCPU-hours.", "These runs were for 4 cuts of its faces together."]}}